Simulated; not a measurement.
{"formula": "EuMg2", "space_group": "P6_3/mmc", "property": "orbital make-up of the electronic states", "method": {"name": "r²SCAN, with Löwdin's projections of the states", "program": "our DFT code", "known_error": "In our tests on 61 crystals, our DFT code and VASP agreed within 0.05 eV on a centre and 1 point on a share nine times in ten, but another choice of orbitals often changes a share by 10 to 60% of itself, and typically moves a centre by 0.1 eV, or by 0.3 for an early metal's d and 0.7 for a metal's p."}, "notes": ["Our DFT code projects the states on free atoms' orbitals, made orthogonal by Löwdin's method, and our own script averages over energy, so counts and shares are approximate.", "A shell's centre is the mean energy of the middle 80% of its filled states, over all its element's atoms, and its marks are the means around their 10% and 90% points. Its count includes its share of the bonds, so a formally empty shell has one too.", "Energies are from the Fermi level, and states are counted down to −12 eV, or −17 for Eu 5d. A shell may have gaps between its marks, so its centre is a mean and needn't be a level. Weight in a distant band can pull a mark far out, and the centre too.", "Densities of states are of both spins, and are converged to about 5%, except beside narrow peaks and in dips. Those at the Fermi level are averaged over about 0.1 eV, so beside a steep edge they take in its tail.", "The d shell of Eu is wide enough to take in part of the neighbours' states, so its weight in the filled states and at the Fermi level can be too high.", "These states are calculated without spin–orbit coupling, which would split Eu 4f.", "The remaining notes are on the crystal's structure and ground state.", "r²SCAN puts Eu's filled 4f levels too high, which narrows the gap of a compound of divalent Eu or closes it, and its volume can be 5% too small.", "r²SCAN can choose the wrong magnetic order in a metal."], "caution": "Some of these results are doubtful; see the notes after them.", "values": {"filled_shells": {"Eu 5d": {"electrons_per_atom": 2.0, "centre_eV": -1.34, "lower_mark_eV": -3.5, "upper_mark_eV": -0.2}, "Eu 4f": {"electrons_per_atom": 6.9, "centre_eV": -0.45, "lower_mark_eV": -0.5, "upper_mark_eV": -0.4}}, "states_at_the_fermi_level_per_eV_per_atom": 0.69, "mean_states_per_eV_per_atom_in_ranges_from_the_fermi_level": {"−1.5 to 0 eV": 2.09, "−0.3 to 0 eV": 0.99, "0 to 0.3 eV": 0.77, "0 to 1.5 eV": 0.74}, "shares_at_the_fermi_level_percent": {"Eu 5d": 46, "Eu 4f": 14, "the rest": 40}, "states_at_the_fermi_level_per_eV_per_atom_of_its_element": {"Eu 5d": 0.94, "Eu 4f": 0.29}}, "structure": {"cell": {"a": 6.296, "c": 10.198}, "sites": [["Eu", "4f", "1/3", "2/3", 0.0593], ["Mg", "2a", 0, 0, 0], ["Mg", "6h", 0.8331, 0.6662, 0.25]], "relaxed_in": "r²SCAN", "starting_structure": "a measured one from the Crystallography Open Database"}, "ground_state": {"method": "r²SCAN", "program": "our DFT code", "energy_above_hull_meV_per_atom": 0, "magnetic_order": "antiferromagnetic"}, "notes_on_the_results": {"notes": ["Within 1.5 eV of the Fermi level the density of states, per eV and atom and averaged over about 0.1 eV, is highest (10.46) at −0.45 eV. It stays above half of that from −0.58 to −0.33 eV. Within 1.5 eV of the Fermi level it is lowest (0.38) at −1.25 eV.", "The rest of the states lies in shells that aren't named, such as most elements' outer s, or in no orbital, as between the atoms. At the Fermi level it is so large that the named shells are a poor description. Most metals' empty p shells aren't projected on, so their neighbours' counts and shares take in part of that weight.", "The remaining notes are on the crystal's structure and ground state.", "In its magnetic order, a distortion strains the crystal by up to 0.2% and shifts atoms by up to 0.02 Å, which is averaged out in the structure that is given."]}, "run_times": {"this_property": ["Our DFT code, r²SCAN single point with density of states (24 atoms, 96 k-points, 462-point k-mesh for the density of states, spin-polarised): 3.6 min on 16 vCPUs (AMD EPYC)."]}}